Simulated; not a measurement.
{"formula": "BaCrTe3", "space_group": "Pbcm", "property": "magnetic ground state among collinear orders", "method": {"name": "r²SCAN+rVV10", "program": "dft", "known_error": "On metals of V to Ni other than oxides and halides in our tests, it told rightly whether a magnet has a net moment or is an antiferromagnet in 82 of 96, made strong magnets' net moments 14% too large on average, and gave moments to 13 of 22 that have no magnetic order. Its competing phases and elements may have used any of our builds. Put on one zero, their energies agreed within 0.13 meV per atom in nine of ten, but about one magnetic run in fifty ended in another state."}, "notes": ["The moments are spins alone, and a site's is that within a sphere whose radius is about 0.4 of its atom's shortest bond.", "A label such as Te2 counts that element's sites, in the structure's order.", "The values with spin–orbit coupling rest on a further run, with no atom moved and the spins started along c. All the others leave it out.", "The polarisation is averaged over about 0.1 eV.", "Moments that are too large can reverse the polarisation's sign, as they do in iron.", "In our tests, without rVV10, r²SCAN made most magnetic metals' net moments too large, a few by over half. A weak moment can be several times too large, and even a large one may not be real."], "caution": "Some of these results are doubtful; see the notes after them.", "structure": {"cell": {"a": 14.206, "b": 6.691, "c": 6.453}, "sites": [["Ba", "4d", 0.1927, 0.0191, 0.25], ["Cr", "4c", 0.5723, 0.25, 0], ["Te", "4c", 0.998, 0.25, 0], ["Te", "4d", 0.2868, 0.5542, 0.25], ["Te", "4d", 0.4352, 0.0877, 0.25]], "relaxed_in": "r²SCAN+rVV10", "starting_structure": "a calculated one from the Alexandria database"}, "values": {"magnetic_order": "ferromagnetic", "kind_of_order_is_decided_in_this_method": false, "net_moment_μB_per_formula_unit": 3.24, "magnetisation_T": 0.25, "site_moments_μB": {"Cr": 3.4, "Te2": -0.09, "Te3": -0.21}, "spin_polarisation_at_fermi_level_percent": 55, "with_spin_orbit": {"sizes_of_spin_moments_μB": {"Cr": 3.41, "Te": {"from": 0.0, "to": 0.21}}, "net_spin_moment_μB_per_formula_unit": 3.26}, "without_it_on_the_same_k_points": {"sizes_of_spin_moments_μB": {"Cr": 3.4, "Te": {"from": 0.0, "to": 0.21}}, "net_spin_moment_μB_per_formula_unit": 3.23}, "list_of_orders": [{"order": "parallel spins", "energy_meV_per_magnetic_atom": 0}, {"order": "spins opposed in none of the Cr–Cr pairs at 3.21 Å, none at 3.94 Å, none at 5.09 Å and all at 12.60 Å", "energy_meV_per_magnetic_atom": 0.5}, {"order": "spins opposed in half of the Cr–Cr pairs at 3.21 Å, none at 3.94 Å, half at 5.09 Å and all at 12.60 Å", "energy_meV_per_magnetic_atom": 60}, {"order": "spins opposed in half of the Cr–Cr pairs at 3.21 Å, none at 3.94 Å, half at 5.09 Å and none at 12.60 Å", "energy_meV_per_magnetic_atom": 65}, {"order": "spins opposed in all of the Cr–Cr pairs at 3.21 Å, all at 3.94 Å, none at 5.09 Å and none at 12.60 Å", "energy_meV_per_magnetic_atom": 98}]}, "ground_state": {"method": "r²SCAN+rVV10", "program": "dft", "energy_above_hull_meV_per_atom": 66}, "notes_on_the_results": {"notes": ["By their coarse meshes of k-points, the list's energies can be several meV off.", "The magnetic order is undecided, since the lowest states are too close to rank with confidence. One of them has opposed spins and no net moment, and the values are for another.", "This is the lowest state found from 16 collinear starts. The list's distances and energies, per Cr, are from rougher runs with fewer k-points, on the structure relaxed from parallel spins. With the two compared states relaxed and with the full k-points, the best other state lies 0.1 meV per Cr higher. The list leaves out further states, from +83 up."]}}